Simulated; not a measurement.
{"formula": "Pu2NI3", "space_group": "C2/m", "property": "band gap", "method": {"name": "HSE06, without phonons or spin–orbit coupling", "program": "dft", "known_error": "We have no test on such magnets, and in our tests on four magnetic dioxides of actinides HSE06 missed the measured gap by 0.3 eV on average."}, "notes": ["The least direct gap is taken within one spin.", "HSE06's band edges were sought on its k-mesh, at points where the ground state's bands lie at or near their edges, and where its own levels pointed to a narrower gap. So a place that symmetry doesn't fix is usually taken from those bands, and is only rough.", "HSE06 with spin–orbit coupling isn't set up here for magnets.", "Spin–orbit coupling, which is left out, splits a partly filled f shell, and may change this gap markedly.", "Coordinates of k are in the reciprocal axes of the conventional cell.", "The remaining notes are on the crystal's structure and ground state.", "A partly filled 5f shell has several states in r²SCAN, and a calculation can end in one that is up to 0.1 eV per atom above the lowest, with another gap and another ranking of the magnetic orders.", "r²SCAN puts the filled 5f levels of plutonium too high and the empty ones too low, so the real gap may be much wider than r²SCAN's, as it was by 1.5 to 2 eV in our tests of three dioxides.", "The ground state's two gaps alone don't show whether spin–orbit coupling has inverted the bands.", "r²SCAN+rVV10 can choose the wrong magnetic order, or give one to a crystal that really has none."], "caution": "The crystal's structure or ground state is in some doubt; see the notes after the results.", "structure": {"cell": {"a": 18.662, "b": 4.027, "c": 11.816, "beta": 121.98}, "sites": [["Pu", "4i", 0.074, 0, 0.456], ["Pu", "4i", 0.3741, 0, 0.2283], ["N", "4i", 0.0691, 0, 0.6448], ["I", "4i", 0.1633, 0, 0.0128], ["I", "4i", 0.276, 0, 0.3816], ["I", "4i", 0.4529, 0, 0.7702]], "relaxed_in": "r²SCAN+rVV10", "starting_structure": "a calculated one from the Alexandria database"}, "values": {"band_gap_eV": 1.2, "gap_type": "indirect", "valence_top_at": "near k = (1, 0.33, 0)", "conduction_bottom_at": "zone-boundary point k = (1, 0, 0)", "least_direct_gap_eV": 1.4, "least_direct_gap_at": "zone-boundary point k = (1, 0, 0)", "band_gap_with_spin_orbit_eV": null}, "ground_state": {"method": "r²SCAN+rVV10", "program": "dft", "energy_above_hull_meV_per_atom": 0, "band_gap_eV": 0.36, "band_gap_with_spin_orbit_eV": 0.2, "magnetic_order": "ferromagnetic", "kind_of_order_is_decided_in_this_method": false}, "notes_on_the_results": {"notes": ["Both edges belong to the majority spin.", "The remaining notes are on the crystal's structure and ground state.", "The ground state's moments on plutonium are the spins alone, without the orbital moments that spin–orbit coupling brings. The real moments on plutonium, and their order, may be quite different, or they may vanish.", "The magnetic order is undecided, since the lowest states are too close to rank with confidence."]}, "run_times": {"this_property": ["HSE06 single point with band energies, 2 runs (12 atoms, 24 k-points, bands at 7 k-points, spin-polarised): 23 to 47 min each on 16 vCPUs (Intel Xeon).", "PBEsol+U single point, 2 runs (12 atoms, 12 k-points, spin-polarised): 49 to 92 s each on 4 vCPUs (Intel Xeon).", "PBEsol+U search for the lowest filling of the orbitals (12 atoms, 12 k-points, spin-polarised, light settings): 17 min on 4 vCPUs (Intel Xeon).", "Together these used 20 vCPU-hours."]}}